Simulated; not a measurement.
{"formula": "Sc6IrBi2", "space_group": "P-62m", "property": "Mössbauer parameters", "of": {"nucleus": "193Ir"}, "method": {"name": "r²SCAN", "program": "dft", "known_error": "These runs use the DFT code's usual PAW data, as the ground state did."}, "notes": ["The hyperfine field rests on the calculated magnetic order, leaves out its orbital and dipolar parts, which can be as large, and isn't given as a value. It has hardly been tested at this nucleus, and may be several times off.", "Spin–orbit coupling is left out, which can move the gradients at and beside Ir and Bi. In our tests it moved some heavy elements' by next to nothing, and Bi's in Bi₂Se₃ by over half.", "The gradients are those of the magnetic state, whose order, uneven filling of the orbitals or slight distortion can give a site a gradient or an asymmetry that the structure's symmetry forbids."], "caution": "The crystal's structure or ground state is in some doubt; see the notes after the results.", "values": {"sites": {"Ir": {"isomer_shift_mm_per_s": 2.45, "quadrupole_splitting_mm_per_s": 3.19, "Vzz_1e21_V_per_m2": 20.7, "asymmetry": 0, "Vzz_axis": "along c", "contact_hyperfine_field_T": null}}}, "structure": {"cell": {"a": 7.794, "c": 3.987}, "sites": [["Sc", "3f", 0.385, 0, 0], ["Sc", "3g", 0.7654, 0, 0.5], ["Ir", "1a", 0, 0, 0], ["Bi", "2d", "1/3", "2/3", 0.5]], "relaxed_in": "r²SCAN", "starting_structure": "a calculated one from the Alexandria database"}, "ground_state": {"method": "r²SCAN", "program": "dft", "energy_above_hull_meV_per_atom": 1, "magnetic_order": "ferromagnetic"}, "notes_on_the_results": {"notes": ["The parameters are for atoms at rest. Velocities are for the γ ray of 73 keV. The splitting has the sign of eQVzz, for the ground level's tabulated quadrupole moment Q of +751 mb (Stone, IAEA, INDC(NDS)-0833, 2021).", "At Ir the calculation gives a contact hyperfine field of −12.4 T, counted as positive along the crystal's net spin moment.", "By Löwdin's projections in the DFT code, Ir's d orbitals hold 8.08 electrons, and dxy + dx²−y² − (dxz + dyz)/2 − dz² is 0.00, with z along the axis of Vzz. These counts move charge from anions to cations, so they compare only between sites with like neighbours, and to about 0.03 electron. A positive imbalance makes Vzz more positive, but uneven p orbitals, which aren't counted, often outweigh it.", "The isomer shift is against Ir metal, from the density at the nucleus by a straight line that is fitted to the measured shifts of 7 sites. So few sites make the known error itself unsure, and five of them are complex ions, which we calculated in salts of our own choice.", "The remaining notes are on the crystal's structure and ground state.", "DFT often gives a metal weak moments that the real one lacks, so this one's may not be real."]}, "run_times": {"this_property": ["r²SCAN single point with electric field gradients (9 atoms, 2,541 k-points, spin-polarised): 78 s on 16 vCPUs (Intel Xeon).", "r²SCAN single point with electric field gradients on a coarser k-mesh as a check (9 atoms, 1,024 k-points, spin-polarised): 7.8 min on 4 vCPUs (Intel Xeon).", "r²SCAN single point (9 atoms, 624 k-points, spin-polarised): 50 s on 16 vCPUs (AMD EPYC).", "Together these used 66 vCPU-minutes."]}}